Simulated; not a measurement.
{"subject": "Segregation of Ti in place of Cu to the (101)[010] symmetric tilt boundary of CuAl2 (θ phase)", "series": ["Guests in place of Cu at the (101)[010] symmetric tilt boundary of CuAl2 (θ phase), in which the guest changes", "Ti in place of Cu at the grain boundaries of CuAl2 (θ phase), in which the boundary changes"], "method": "Plane-wave PAW r²SCAN, at a cutoff of 450 eV, with no spin–orbit coupling, zero-point energy or entropy. The periodic cell has 168 sites and one guest for every 0.92 nm² of the boundary, 9.8 Å from its images. Its size is fixed, and its second boundary, whose atoms are held, is 13.3 Å away. The learned potential PET-MAD proposed forms at the boundary from 24 starts. r²SCAN relaxed 6 of those forms, mostly the likeliest to be lowest. The perfect crystal, in a cell of 96 sites, was searched likewise. Throughout, the perfect crystal included, the guest replaces one Cu atom. It may prefer another sort of site, which isn't compared here. A guest beside a vacancy wasn't tried, and a large one may lie lower there. Relaxations ran to 0.015 eV/Å, looser than the program's default, on 4 k-points with a Gaussian smearing of 0.25 eV. Each energy is a single point on 23 k-points, at a smearing of 0.15 eV, with a search for lower electronic states, extrapolated to no smearing. In those the program solves a few k-points and interpolates to the rest, which isn't its default, and the search's trials take a coarser mesh. The other cells' meshes are about as dense. The other methods are such single points on r²SCAN's lowest structures, scaled to their own volume of CuAl2: PBEsol (360 eV, lengths × 1.0011) and RPBE (360 eV, lengths × 1.0199). Neighbours are an element's atoms up to 1.25 times as far as its nearest. A Bader charge is left out where the program warned that the basins are ill-defined. A segregation energy is a form's energy less that of the guest's lowest form in the perfect crystal, so a negative one means that the boundary binds it. Whether the guest would dissolve or precipitate isn't tested.", "known_errors": "In our tests on 6 cases in conducting compounds, twice the area moved the lowest segregation energy by 0.03 eV on average (3% of the mean size, and at most 0.05 eV), and the change in the work of separation by 0.02 eV on average (2% of the mean size, and at most 0.03 eV). Harder searches on other potentials found a form over 0.05 eV lower, in the bulk or at the boundary, in 1 of 20 random cases, and on the faces in 1 of 20. The wider cells were of NiAl, RuAl and TiN, the searches were in those, ZrN and TaN, and neither had a silicide or an antisite.", "lab_check": "Too few measurements could be compared to pass or fail our segregation energies in conducting compounds. Against the only one, a loosely measured free energy in NiAl, r²SCAN bound the guest too strongly, by 438% of the measured size.", "clean_boundary": {"method": "r²SCAN", "crystal": "θ phase", "disorientation_deg": 77.37, "energy_J_m2": 0.232, "excess_volume_A": 0.16, "work_of_separation_J_m2": 2.21, "roomiest_hole_radius_A": 1.97, "roomiest_hole_radius_in_the_bulk_A": 1.85, "repeat_in_coincidence_cells": 1, "found_by": "A search of 2,770 trials on interatomic potentials, ranked by the learned PET-MAD, varied the grains' slide, the boundary's number of atoms and its repeat, at the crystal's composition. r²SCAN relaxed the lowest candidates, and this is the lowest of those that ended soundly, or the simplest that ties with it. Another form lies within 3% of its energy."}, "doubts": ["Some of these results are doubtful; see the notes after them."], "in_the_perfect_crystal": [{"form": "in place of Cu", "r²SCAN": {"site_without_the_guest": {"neighbours": "2 Cu at a mean 2.40 Å and 8 Al at a mean 2.56 Å", "Voronoi_volume_A3": 12.1}, "guest_to_neighbours_A": {"Cu": [2.42, 2.42], "Al": [2.65, 2.65, 2.65, 2.65, 2.66, 2.66, 2.66, 2.66]}, "guest_Voronoi_volume_A3": 13.3, "largest_move_of_the_host_A": 0.1, "guest_Bader_charge_e": 0.63, "guest_Hirshfeld_moment_muB": 0.0}, "PBEsol": {"guest_Hirshfeld_moment_muB": 0.0}, "RPBE": {"guest_Hirshfeld_moment_muB": 0.0}}], "at_the_boundary": [{"form": "off its site, 1.3 Å from the plane, with one Cu site left empty 3.2 Å away", "such_places_per_nm2": 8.67, "r²SCAN": {"site_without_the_guest": {"neighbours": "8 Al at a mean 2.57 Å and 2 Cu at a mean 2.45 Å", "Voronoi_volume_A3": 12.4}, "guest_off_that_site_A": 3.18, "guest_to_neighbours_A": {"Al": [2.54, 2.55, 2.7, 2.7, 2.82, 2.82, 2.88, 2.94, 3.11], "Cu": [2.98, 3.11, 3.12, 3.28, 3.33, 3.4]}, "guest_Voronoi_volume_A3": 16.0, "largest_move_of_the_host_A": 1.34, "guest_Hirshfeld_moment_muB": 0.0, "segregation_energy_eV": -0.43}, "PBEsol": {"guest_Hirshfeld_moment_muB": 0.0}, "RPBE": {"guest_Hirshfeld_moment_muB": 0.0}}, {"form": "in place of Cu, on the plane", "such_places_per_nm2": 4.34, "r²SCAN": {"site_without_the_guest": {"neighbours": "8 Al at a mean 2.57 Å and 2 Cu at a mean 2.49 Å", "Voronoi_volume_A3": 12.6}, "guest_off_that_site_A": 0.53, "guest_to_neighbours_A": {"Al": [2.59, 2.64, 2.69, 2.71, 2.72, 2.82, 2.86, 2.91], "Cu": [2.6, 2.79]}, "guest_Voronoi_volume_A3": 15.9, "largest_move_of_the_host_A": 0.75, "guest_Hirshfeld_moment_muB": 0.0, "segregation_energy_eV": -0.26}}], "lowest_form": {"segregation_energy_eV": {"r²SCAN": -0.43, "PBEsol": -0.06, "RPBE": -0.23}, "agreement": "The methods agree on the sign. In r²SCAN, PBEsol and RPBE the boundary binds the guest. They span 0.37 eV, or 86% of the largest."}, "cohesion": {"method": "The cell is parted at the weakest cut that was found for the clean boundary (others may be as weak) by 13 Å of vacuum, with a dipole correction, and relaxed. The change in the work of separation is the guest's energy on the faces less that in its lowest form at the boundary (Rice and Wang's measure), so a positive one strengthens it and a negative one embrittles it. This is ideal brittle parting, with no plasticity, and it matters only as far as the guest gathers there. r²SCAN relaxed 5 of the potential's forms on the faces.", "lab_check": "Too few measurements could be compared to pass or fail our changes to cohesion in conducting compounds. r²SCAN had the right sign for 0 of 2 guests that mechanical tests find to strengthen NiAl's boundaries, or for 2 of 2 with the guest left where the cut finds it. No other compound was checked.", "with_the_guest_in_its_lowest_form_on_or_just_under_either_face": {"form": "in place of Cu, in the outermost plane of a face that ends in Al and Cu", "r²SCAN": {"site_without_the_guest": {"neighbours": "6 Al at a mean 2.52 Å and 1 Cu at a mean 2.48 Å"}, "guest_off_that_site_A": 0.7, "guest_to_neighbours_A": {"Al": [2.68, 2.71, 2.72, 2.79, 2.81, 2.96, 3.27], "Cu": [2.69]}, "largest_move_of_the_host_A": 1.15, "guest_Bader_charge_e": 0.87, "guest_Hirshfeld_moment_muB": 1.11, "change_in_work_function_eV": -0.2, "segregation_energy_eV": -0.59}, "PBEsol": {"guest_Hirshfeld_moment_muB": 0.0}, "RPBE": {"guest_Hirshfeld_moment_muB": 0.31}, "change_in_work_of_separation_eV_per_guest": {"r²SCAN": -0.17, "PBEsol": -0.31, "RPBE": -0.08}, "at_this_coverage": {"r²SCAN": {"J_m2": -0.03, "percent_of_the_clean_work": -1.3}}, "agreement": "The methods agree on the sign. In r²SCAN, PBEsol and RPBE it lowers the work of separation of the boundary. They span 0.23 eV, or 74% of the largest."}, "with_the_guest_left_where_that_cut_finds_it": {"form": "0.4 Å beyond the outermost plane of a face that ends in Al and Cu, with one Cu site left empty on the other face", "r²SCAN": {"site_without_the_guest": {"neighbours": "6 Al at a mean 2.52 Å and 1 Cu at a mean 2.48 Å"}, "guest_to_neighbours_A": {"Al": [2.6, 2.61, 2.73, 2.77, 2.9], "Cu": [2.8, 2.93, 3.17, 3.23]}, "largest_move_of_the_host_A": 0.74, "guest_Bader_charge_e": 0.95, "guest_Hirshfeld_moment_muB": 0.97, "change_in_work_function_eV": -0.31, "segregation_energy_eV": -0.4}, "PBEsol": {"guest_Hirshfeld_moment_muB": 0.0}, "RPBE": {"guest_Hirshfeld_moment_muB": 0.0}, "change_in_work_of_separation_eV_per_guest": {"r²SCAN": 0.03, "PBEsol": -0.06, "RPBE": 0.1}, "at_this_coverage": {"r²SCAN": {"J_m2": 0.01, "percent_of_the_clean_work": 0.2}}, "agreement": "The methods disagree on the sign. In PBEsol it lowers the work of this parting, which isn't the easiest. In RPBE it raises the work of this parting, which isn't the easiest. In r²SCAN the value is within 0.05 eV of zero. They span 0.16 eV, or 160% of the largest."}}, "structure": {"about": "The lowest form at the boundary, relaxed in r²SCAN, in Å, from the guest outwards. The boundary is normal to z.", "cell": [[9.002, -3.842, 0.0], [6.001, 7.685, 0.0], [0.0, 0.0, 26.559]], "atoms": "Ti 0.00 0.00 0.00; Al 1.78 1.74 -0.52; Al -1.23 -0.76 2.10; Al -1.01 -0.69 -2.41; Al 0.93 -2.24 -1.18; Al -2.13 1.50 -1.07; Al -1.06 2.27 1.29; Al 2.02 -1.63 1.27; Al -1.90 -2.21 -0.36; Cu 0.02 1.62 -2.50; Cu -0.13 -2.83 1.27; Al 0.83 0.78 2.90; Cu 2.99 -0.58 -0.68; Cu 2.84 0.85 1.39; Cu -0.07 3.25 -0.69; Cu -3.05 0.81 1.26; Al 2.01 0.12 -2.89; Al 1.80 3.22 1.79; Al 0.79 -2.19 3.68; Cu 2.94 -0.69 3.29; Cu 0.01 0.15 -4.49; Cu -2.99 -2.14 -2.58; Al -4.09 -1.47 1.25; Cu 3.02 -2.20 -2.55; Cu 0.03 -4.49 -0.66; Al 2.02 3.31 -2.44; Cu -0.17 3.21 3.31; Al -2.24 1.68 3.68; Al 4.15 1.63 -1.26; Cu -3.23 -0.64 3.36; Al 0.95 -2.22 -4.13; Al -0.99 -3.69 -2.90; Al -2.24 -3.07 3.03; Al -2.02 1.63 -4.12; Al -3.97 0.12 -2.91; Cu -0.13 4.76 1.29; Al -0.93 3.97 -2.94; Al -1.11 -0.70 4.86; Al 1.78 -4.52 1.35; Al -5.02 0.81 -0.31; Al 4.88 -0.73 1.30; Al -2.16 4.63 -0.24; Cu -0.12 1.64 5.13; Al 4.51 2.70 1.19; Al -2.06 -1.35 -4.85; Al 2.09 -4.54 -2.22; Al 0.94 2.45 -4.81; Cu -0.12 -4.49 3.20; Al 3.82 1.65 3.62; Al -5.00 -2.19 -1.09; Al 5.07 -0.75 -2.22; Al 1.91 0.15 5.47; Al -2.23 4.65 2.82; Al 3.96 1.61 -4.15; Al -5.19 0.79 2.88; Al 1.91 3.14 4.80; Cu 2.87 -2.20 5.14; Al 2.04 0.10 -5.99; Al 3.96 -1.36 -4.76; Cu -3.16 -2.19 5.19; Cu -0.01 -1.38 -6.34; Cu 2.99 -3.70 -4.45; Cu -2.98 -3.68 -4.52; Al -1.08 -3.69 5.49; Al -5.24 -2.18 3.65; Al -0.98 0.97 -6.68; Cu 6.10 1.66 -2.60; Al 1.89 -4.52 4.79; Al -5.03 -2.19 -4.14; Al -1.10 4.02 5.48; Al -4.09 0.17 5.55; Al 4.92 -0.68 4.82; Cu -0.12 0.15 7.01; Al 0.84 -2.20 6.67; Al -0.96 -3.72 -6.01; Al 0.96 -5.20 -4.80; Al -3.97 0.14 -5.98; Al -2.15 1.66 6.67; Al -0.96 3.96 -5.98; Cu 2.98 2.46 -6.34; Cu -3.02 2.47 -6.33; Cu 6.01 0.12 -4.44; Al 2.03 -2.86 -6.66; Al 0.83 2.48 7.35; Al -2.17 -1.36 7.38; Al 3.84 1.64 6.65; Cu 5.88 1.67 5.09; Al -2.08 -1.36 -7.86; Al 0.92 2.48 -7.86; Al -3.98 -2.87 -6.69; Al 5.03 0.97 -6.66; Al 3.85 -1.35 7.35; Cu 2.87 -3.70 7.01; Cu -3.13 -3.71 7.01; Al 0.92 -0.53 -8.53; Cu -0.04 -2.87 -8.22; Al 1.93 0.14 8.52; Al -5.18 -2.21 6.69; Cu 2.96 0.97 -8.21; Cu -3.04 0.98 -8.21; Cu -6.02 -1.37 -6.32; Al 3.93 -1.37 -7.85; Cu -0.10 -1.36 8.87; Al 0.85 -5.20 7.32; Cu 5.87 0.16 6.99; Al -1.06 0.99 9.20; Al -1.06 -3.70 8.52; Al -2.08 3.32 -8.52; Al -4.07 0.16 8.53; Al 0.92 -5.20 -7.84; Al -1.07 4.00 8.51; Cu -0.05 4.83 -8.21; Cu 2.90 2.48 8.87; Cu -3.10 2.50 8.87; Al -0.95 0.98 -9.66; Al 1.94 -2.85 9.21; Al -5.08 -0.52 -8.52; Al 3.92 3.31 -8.53; Al 2.05 -2.87 -9.66; Al -4.06 -2.86 9.21; Cu 2.90 -0.55 -10.06; Al 4.95 1.00 9.19; Cu -3.10 -0.55 -10.06; Cu -0.10 3.29 -10.06; Al -1.00 -2.00 -10.45; Al -2.14 -1.37 10.38; Al 0.87 2.47 10.38; Al 2.00 1.84 -10.45; Al -3.95 -2.86 -9.66; Cu -6.11 -1.35 8.88; Al 5.05 0.97 -9.66; Cu -0.10 -4.39 -10.06; Al 0.88 -0.53 11.06; Cu -0.09 -2.86 10.74; Al 3.87 -1.37 10.38; Cu 2.91 0.98 10.74; Cu -3.09 0.99 10.74; Al -4.00 1.84 -10.45; Al 0.86 -5.21 10.38; Al -2.12 3.32 11.06; Cu -0.09 4.83 10.75; Al 1.01 -0.51 -12.02; Cu -0.02 1.75 -12.02; Al 3.88 3.31 11.07; Al -2.06 0.36 -12.02; Al -5.12 -0.52 11.07; Al -0.98 0.98 12.18; Al 0.94 -3.48 -12.02; Cu 2.98 -2.09 -12.02; Cu -3.02 -2.09 -12.02; Al -1.99 3.34 -12.02; Al 3.94 0.36 -12.02; Al 2.02 -2.86 12.18; Al -7.00 -2.00 -10.45; Al 0.94 4.20 -12.02; Cu 2.90 -0.55 12.59; Cu -3.10 -0.55 12.59; Cu -0.10 3.29 12.59; Al -4.99 -0.51 -12.02; Al 4.01 3.34 -12.02; Al -3.98 -2.86 12.18; Al -1.00 -2.00 12.97; Al 5.02 0.98 12.18; Al 2.00 1.84 12.97; Cu -0.10 -4.39 12.59; Cu 5.98 1.75 -12.02; Al -4.00 1.84 12.97; Al -7.00 -2.00 12.97"}, "notes_on_the_results": {"doubts": ["A form that counts at the boundary moves three or more of the host's atoms by over 0.6 Å in this narrow cell, so its energy may depend on the coverage. "]}, "run_times": ["relaxations with the learned potential PET-MAD, which propose the guest's sites, 3 runs (96 to 168 atoms): 58 to 167 s each on 16 vCPUs (AMD EPYC).", "r²SCAN relaxation, 21 runs (96 to 168 atoms): 84 to 1,540 s each on 8 vCPUs (AMD EPYC).", "r²SCAN single point, with a search for lower electronic states, in the DFT code (96 atoms): 375 s on 8 vCPUs (AMD EPYC).", "r²SCAN single point, with a search for lower electronic states, in the DFT code, 2 runs (96 to 168 atoms): 24 to 42 s each on one H100.", "PBEsol stresses of the perfect crystal, for its lattice, in the DFT code (6 atoms): 51 s on 16 vCPUs (AMD EPYC).", "PBEsol single point, with a search for lower electronic states, in the DFT code, 2 runs (96 atoms): 158 to 236 s each on 8 vCPUs (AMD EPYC).", "RPBE stresses of the perfect crystal, for its lattice, in the DFT code (6 atoms): 49 s on 16 vCPUs (AMD EPYC).", "RPBE single point, with a search for lower electronic states, in the DFT code, 2 runs (96 atoms): 138 to 262 s each on 8 vCPUs (AMD EPYC).", "r²SCAN single point, with a search for lower electronic states, in the DFT code, 6 runs (168 atoms): 26 to 49 s each on one H200.", "PBEsol single point, with a search for lower electronic states, in the DFT code, 5 runs (168 atoms): 16 to 32 s each on one H200.", "RPBE single point, with a search for lower electronic states, in the DFT code, 5 runs (168 atoms): 18 to 42 s each on one H200.", "r²SCAN relaxation, 5 runs (168 atoms): 19 to 31 s each on one H200."]}